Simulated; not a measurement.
{"formula": "Sc2InSe", "space_group": "R3m", "property": "orbital make-up of the electronic states", "method": {"name": "r²SCAN, with Löwdin's projections of the states", "program": "our DFT code", "known_error": "In our tests on 61 crystals, our DFT code and VASP agreed within 0.05 eV on a centre and 1 point on a share nine times in ten, but another choice of orbitals often changes a share by 10 to 60% of itself, and typically moves a centre by 0.1 eV, or by 0.3 for an early metal's d and 0.7 for a metal's p."}, "notes": ["Our DFT code projects the states on free atoms' orbitals, made orthogonal by Löwdin's method, and our own script averages over energy, so counts and shares are approximate.", "A shell's centre is the mean energy of the middle 80% of its filled states, over all its element's atoms, and its marks are the means around their 10% and 90% points. Its count includes its share of the bonds, so a formally empty shell has one too.", "Energies are from the Fermi level, and states are counted down to −17 eV. A shell may have gaps between its marks, so its centre is a mean and needn't be a level. Weight in a distant band can pull a mark far out, and the centre too.", "Densities of states are of both spins, and are converged to about 5%, except beside narrow peaks and in dips. Those at the Fermi level are averaged over about 0.1 eV, so beside a steep edge they take in its tail.", "The rest of the states lies in shells that aren't named, such as most elements' outer s, or in no orbital, as between the atoms. Most metals' empty p shells aren't projected on, so their neighbours' counts and shares take in part of that weight.", "The d shell of Sc is wide enough to take in part of the neighbours' states, so its weight in the filled states and at the Fermi level can be too high.", "These states are calculated without spin–orbit coupling, which would split In 5p and Se 4p."], "caution": "The crystal's structure or ground state is in some doubt; see the notes after the results.", "values": {"filled_shells": {"Sc 3d": {"electrons_per_atom": 1.9, "centre_eV": -2.11, "lower_mark_eV": -6.8, "upper_mark_eV": -0.2}, "In 5s": {"electrons_per_atom": 1.3, "centre_eV": -5.19, "lower_mark_eV": -7.2, "upper_mark_eV": -2.8}, "In 5p": {"electrons_per_atom": 2.4, "centre_eV": -1.86, "lower_mark_eV": -5.6, "upper_mark_eV": -0.5}, "Se 4p": {"electrons_per_atom": 4.7, "centre_eV": -4.99, "lower_mark_eV": -6.4, "upper_mark_eV": -3.6}}, "states_at_the_fermi_level_per_eV_per_atom": 0.56, "mean_states_per_eV_per_atom_in_ranges_from_the_fermi_level": {"−1.5 to 0 eV": 0.6, "−0.3 to 0 eV": 0.74, "0 to 0.3 eV": 0.51, "0 to 1.5 eV": 0.73}, "shares_at_the_fermi_level_percent": {"Sc 3d": 77, "In 5p": 12, "In 5s": 1, "Se 4p": 1, "the rest": 8}, "states_at_the_fermi_level_per_eV_per_atom_of_its_element": {"Sc 3d": 0.87, "In 5s": 0.031, "In 5p": 0.28, "Se 4p": 0.028}}, "structure": {"cell": {"a": 3.644, "c": 23.542}, "sites": [["Sc", "3a", 0, 0, 0], ["Sc", "3a", 0, 0, 0.1936], ["In", "3a", 0, 0, 0.4298], ["Se", "3a", 0, 0, 0.598]], "relaxed_in": "r²SCAN", "starting_structure": "a calculated one from the Alexandria database"}, "ground_state": {"method": "r²SCAN", "program": "our DFT code", "energy_above_hull_meV_per_atom": 111, "magnetic_order": "ferromagnetic", "kind_of_order_is_decided_in_this_method": false}, "notes_on_the_results": {"notes": ["Within 1.5 eV of the Fermi level the density of states, per eV and atom and averaged over about 0.1 eV, is highest (1.39) at the upper end of that range. Within 1.5 eV of the Fermi level it is lowest (0.36) at −0.70 eV.", "The remaining notes are on the crystal's structure and ground state.", "The magnetic order is undecided, since the lowest states are too close to rank with confidence. DFT often gives a metal weak moments that the real one lacks, so this one's may not be real."]}, "run_times": {"this_property": ["Our DFT code, r²SCAN single point with density of states (4 atoms, 11×11×11 k-mesh, 21×21×21 k-mesh for the density of states, spin-polarised): 1.8 min on 16 vCPUs (Intel Xeon)."]}}